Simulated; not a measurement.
{"formula": "Cr5Te4Se4", "space_group": "C2/m", "property": "orbital make-up of the electronic states", "method": {"name": "r²SCAN, with Löwdin's projections of the states", "program": "our DFT code", "known_error": "In our tests on 61 crystals, our DFT code and VASP agreed within 0.05 eV on a centre and 1 point on a share nine times in ten, but another choice of orbitals often changes a share by 10 to 60% of itself, and typically moves a centre by 0.1 eV, or by 0.3 for an early metal's d and 0.7 for a metal's p."}, "notes": ["Our DFT code projects the states on free atoms' orbitals, made orthogonal by Löwdin's method, and our own script averages over energy, so counts and shares are approximate.", "A shell's centre is the mean energy of the middle 80% of its filled states, over all its element's atoms, and its marks are the means around their 10% and 90% points. Its count includes its share of the bonds, so a formally empty shell has one too.", "Energies are from the Fermi level, and states are counted down to −17 eV. A shell may have gaps between its marks, so its centre is a mean and needn't be a level. Weight in a distant band can pull a mark far out, and the centre too.", "Densities of states are of both spins, and are converged to about 5%, except beside narrow peaks and in dips. Those at the Fermi level are averaged over about 0.1 eV, so beside a steep edge they take in its tail.", "The rest of the states lies in shells that aren't named, such as most elements' outer s, or in no orbital, as between the atoms. Most metals' empty p shells aren't projected on, so their neighbours' counts and shares take in part of that weight.", "These states are calculated without spin–orbit coupling, which would split Se 4p and Te 5p.", "The remaining notes are on the crystal's structure and ground state.", "Without a U, r²SCAN can turn an insulating sulfide or selenide with moments into a metal, as r²SCAN did GaV₄S₈ in our tests, though most such metals had no gap in HSE06 either.", "r²SCAN can give a metal moments that are too large, or that the real one lacks, and can choose the wrong order.", "r²SCAN's large moments on Cr made several metals' volumes over 5% too large in our tests."], "structure": {"cell": {"a": 12.339, "b": 7.608, "c": 8.438, "beta": 129.86}, "sites": [["Cr", "2a", 0, 0, 0], ["Cr", "4h", 0, 0.2642, 0.5], ["Cr", "4i", 0.265, 0, 0.0112], ["Te", "8j", 0.2112, 0.2498, 0.1932], ["Se", "4i", -0.0008, 0, 0.3012], ["Se", "4i", 0.4823, 0, 0.6859]], "relaxed_in": "r²SCAN", "starting_structure": "a calculated one from the Open Quantum Materials Database"}, "values": {"filled_shells": {"Cr 3d": {"electrons_per_atom": 4.8, "centre_eV": -2.01, "lower_mark_eV": -4.3, "upper_mark_eV": -0.8}, "Te 5s": {"electrons_per_atom": 1.8, "centre_eV": -11.04, "lower_mark_eV": -11.5, "upper_mark_eV": -8.3}, "Te 5p": {"electrons_per_atom": 4.3, "centre_eV": -2.59, "lower_mark_eV": -4.6, "upper_mark_eV": -0.7}, "Se 4p": {"electrons_per_atom": 4.6, "centre_eV": -2.83, "lower_mark_eV": -4.7, "upper_mark_eV": -0.9}}, "states_at_the_fermi_level_per_eV_per_atom": 0.35, "mean_states_per_eV_per_atom_in_ranges_from_the_fermi_level": {"−1.5 to 0 eV": 0.87, "−0.3 to 0 eV": 0.43, "0 to 0.3 eV": 0.21, "0 to 1.5 eV": 0.21}, "shares_at_the_fermi_level_percent": {"Te 5p": 42, "Cr 3d": 28, "Se 4p": 26, "Te 5s": 1, "the rest": 4}, "states_at_the_fermi_level_per_eV_per_atom_of_its_element": {"Cr 3d": 0.25, "Te 5s": 0.012, "Te 5p": 0.48, "Se 4p": 0.3}}, "ground_state": {"method": "r²SCAN", "program": "our DFT code", "energy_above_hull_meV_per_atom": 25, "magnetic_order": "ferromagnetic"}, "notes_on_the_results": {"notes": ["Within 1.5 eV of the Fermi level the density of states, per eV and atom and averaged over about 0.1 eV, is highest (1.47) at the lower end of that range. Within 1.5 eV of the Fermi level it is lowest (0.12) at +0.35 eV."]}, "run_times": {"this_property": ["Our DFT code, r²SCAN single point with density of states (13 atoms, 7×7×7 k-mesh, 12×12×12 k-mesh for the density of states, spin-polarised): 3.5 min on 16 vCPUs (AMD EPYC)."]}}